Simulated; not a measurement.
{"formula": "Nb2MnRu", "space_group": "P4/mmm", "property": "optical response and colour of a metal", "method": {"name": "r²SCAN", "program": "dft", "known_error": "In our tests on 21 metals, its reflectance near 633 nm missed the measured one by 4 percentage points in the median, but by 19 to 28 in copper, TiN and AuAl₂, and in an earlier test by 38 in VN."}, "notes": ["The spectrum is that of independent particles, without local fields or spin–orbit coupling. The free electrons' damping isn't calculated, but taken as 0.1 eV. The transitions between bands are smeared by 0.1 eV, and their lifetimes, which would smooth peaks and dips, are left out.", "A reflectance is a flat surface's at normal incidence, and the colour is that of its mirror reflection in daylight. They and ε are means over polarisations. The film is free-standing and has that mean ε, and the sunlight is AM1.5G. The sphere is far smaller than the wavelength, and a value for a range is a mean over photon energy. The dip is the lowest clear local minimum from 390 to 750 nm, and its place is only rough.", "The lowest plasmon is taken as the first energy at which ε₁ rises through zero with an ε₂ under 2, or under 5 if that zero is sharp. The strongest peak of energy loss can lie far higher. Over 8 eV ε₁ often grazes zero, so the plasmon can be many eV wide, and another zero could have counted. Its energy hasn't been tested against measurement."], "structure": {"cell": {"a": 3.093, "c": 6.259}, "sites": [["Nb", "2g", 0, 0, 0.2373], ["Mn", "1c", 0.5, 0.5, 0], ["Ru", "1d", 0.5, 0.5, 0.5]], "relaxed_in": "r²SCAN", "starting_structure": "a calculated one from the Alexandria database"}, "values": {"unscreened_plasma_energy_of_free_electrons_eV": 4.52, "least_unscreened_plasma_energy_over_polarisations_eV": 3.73, "polarisation_of_plasmon_and_onset": "across c", "lowest_plasmon_eV": 10.73, "interband_onset_eV": null, "reflectance_percent": {"450 nm": 59, "550 nm": 61, "633 nm": 56, "650 nm": 56}, "permittivity_at_633_nm": {"ε1": 17, "ε2": 32}, "dip_in_reflectance": {"wavelength_nm": 390, "reflectance_percent": 57}, "interband_ε2": {"0.5 eV": 78, "0.75 eV": 61, "1 eV": 31, "1.25 eV": 25, "1.5 eV": 26, "2 eV": 32, "3 eV": 27, "5 eV": 20}, "colour_CIELAB": {"L*": 82, "a*": -4, "b*": 1, "C*": 4}, "sunlight_absorbed_by_an_opaque_piece_percent": 40, "daylight_through_a_10_nm_film_percent": 11, "width_of_hyperbolic_range_eV": 0.0, "absorption_of_a_small_sphere_in_water_um2_per_um3": {"400 to 700 nm": 7.5, "700 to 1350 nm": 4.2}, "mean_interband_ε2_from_800_to_2500_nm": 41}, "ground_state": {"method": "r²SCAN", "program": "dft", "energy_above_hull_meV_per_atom": 88, "magnetic_order": "none"}, "notes_on_the_results": {"notes": ["The free electrons' plasma energy is 4.52 eV (4.9 across c and 3.7 along c). The plasmon is given for light polarised across c, where the crystal conducts best. That polarisation's ε₁ first rises through zero at 1.19 eV, but with an ε₂ of 27 that is too damped to count as a plasmon. The lowest zero that is sharp, or has little loss, is the plasmon at 10.73 eV.", "Up to 8 eV, the mean ε₂ of the transitions between bands has a local peak of 39 at 2.3 eV. For light polarised across c, the ε₂ of the transitions between bands is already over 1 at 0.3 eV, the lowest energy that is looked at, so no onset is given. A clear window, in which it stays under 1 just above the plasmon, is looked for only where the plasmon lies under 5 eV.", "At 633 nm, depending on the polarisation, it reflects 55% across c and 58% along c, a contrast of 3 points.", "The absorption of a small sphere of it in water has no strong, clear peak between 0.5 and 5 eV, but rises to 24 μm² per μm³ by 5 eV. The sphere's plasmon needs ε₁ near −3.5 and a small ε₂.", "From 2.71 eV to 3.01 eV, ε₁ is negative for one polarisation and positive for another, and that is the widest of several such stretches. But to count as hyperbolic it has to be larger in size than ε₂ in both, and no such range is 0.05 eV wide. Within that stretch it comes nearest at 2.88 eV, where ε is 2.6 + 27i across c and −0.68 + 28i along c."]}, "run_times": {"this_property": ["r²SCAN single point with independent-particle optics (4 atoms, 968 k-points, 484-point k-mesh for the optics, 70 bands, k·p interpolation between the k-points): 39 s on 4 vCPUs (Intel Xeon)."]}}